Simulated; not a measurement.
{"formula": "Ag2HgSCl2", "space_group": "Cmc2_1", "property": "refractive index and optical absorption", "method": {"name": "r²SCAN+rVV10 by independent particles, moved to HSE06's gap, without excitons, local fields, phonons or spin–orbit coupling", "program": "dft", "known_error": "In our tests on 54 crystals with direct gaps over 1.2 eV, it missed the refractive index measured below the gap by 3% on average, while Abbe numbers were about a quarter too high, and absorption near the edge was often only half the measured."}, "notes": ["If p, d or f levels of Hg form a band edge, spin–orbit coupling mixes them, which can brighten a weak or forbidden transition, though not one that parity forbids, and can shrink the spread between polarisations.", "The onsets share the error of HSE06's gap. In our tests on 80 compounds of Cu or Ag, HSE06 missed the measured gap by 0.35 eV on average, and was usually too narrow.", "The remaining notes are on the crystal's structure and ground state.", "r²SCAN+rVV10 puts Cu's and Ag's filled d levels too high, so such a compound's gap is typically 1 to 2 eV too narrow, and can close."], "caution": "Some of these results are doubtful; see the notes after them.", "structure": {"cell": {"a": 14.518, "b": 6.122, "c": 6.322}, "sites": [["Ag", "8b", 0.1643, 0.1174, 0], ["Hg", "4a", 0, 0.4851, 0.3642], ["S", "4a", 0, 0.2092, 0.1002], ["Cl", "8b", 0.1699, 0.2981, 0.6083]], "relaxed_in": "r²SCAN+rVV10", "starting_structure": "a calculated one, made by putting other elements into a structure from the Materials Project or the Crystallography Open Database and relaxing it with the learned potential PET-OMat"}, "values": {"refractive_index_at_long_wavelengths": 2.19, "electronic_permittivity": 4.79, "refractive_index_at_589_nm": 2.28, "refractive_index_at_589_nm_by_polarisation": {"along a": 2.26, "along b": 2.3, "along c": 2.28}, "birefringence_at_long_wavelengths": 0.035, "birefringence_at_589_nm": 0.043, "abbe_number": null, "onset_of_direct_absorption_at_1_per_μm_eV": 3.0, "onset_above_band_gap_eV": 0.52, "onset_of_direct_absorption_at_10_per_μm_eV": 3.86, "direct_absorption_at_589_nm_per_μm": 0, "efficiency_of_an_ideal_solar_cell_0.5_μm_thick_by_direct_absorption_percent": 3.5}, "ground_state": {"method": "r²SCAN+rVV10", "program": "dft", "energy_above_hull_meV_per_atom": 31, "magnetic_order": "none"}, "notes_on_the_results": {"notes": ["Every transition is moved up by 0.93 eV, which makes the least direct gap 2.94 eV, as in HSE06. The band gap in HSE06 is 2.48 eV, and without phonons nothing is absorbed between the two.", "The transition across r²SCAN+rVV10's least direct gap, at Γ, is weak: its Kane energy 2|p|²/m is 0.58 eV, as a mean over polarisations (0.00 along a, 0.00 along b and 1.7 along c). The first transition at that point whose mean Kane energy is 1 eV or more lies 2.21 eV higher.", "Some polarisation reaches 1 per μm at 2.94 eV, and at 3.20 eV all of them do, a spread of 0.26 eV. By axis, it is first reached at 3.03 eV along a, 3.20 eV along b and 2.94 eV along c.", "Up to 10 eV, the mean ε₂, smoothed by 0.1 eV, has peaks of 5.4 at 5.3 eV, 5.8 at 6.5 eV and 5.5 at 8.4 eV.", "The mean index rises by 0.0806 from 656 to 486 nm, for an Abbe number of 15.9, which doesn't count, since with phonons the crystal would absorb some of that light across its indirect gap.", "Sunlight (AM1.5G) offers 6.5 mA/cm² above the band gap of 2.48 eV, of which a film 500 nm thick on a mirror, with no reflection at its front, absorbs 1.8 by direct transitions. With only the radiative loss of a perfect absorber with that gap, a film's efficiency would be 3.5%. With so indirect a gap a real film also absorbs with a phonon's help, as silicon does, and could be far more efficient.", "The remaining notes are on the crystal's structure and ground state.", "The crystal's relaxation moved far from the starting structure."]}, "run_times": {"this_property": ["HSE06 single point with band energies (12 atoms, 36 k-points, bands at 3 k-points): 66 s on 16 vCPUs (Intel Xeon).", "r²SCAN+rVV10 single point with independent-particle optics (12 atoms, 72 k-points, 131 bands, k·p interpolation between the k-points): 2.3 min on 4 vCPUs (Intel Xeon).", "r²SCAN+rVV10 single point with independent-particle optics (12 atoms, 72 k-points, 1 k-point for the optics, 21 empty bands): 73 s on 4 vCPUs (Intel Xeon).", "Together these used 32 vCPU-minutes."]}}